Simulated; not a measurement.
{"material": "amorphous Ga₀.₉B₀.₁O₁.₅ on GaN", "family": "amorphous insulators on GaN and silicon carbide", "design": {"channel": "GaN", "host": "Ga", "guest": "B", "share": 0.1, "nitrogen": 0}, "what": "one periodic stack of amorphous Ga₀.₉B₀.₁O₁.₅ and GaN(0001), with two interfaces", "formula": "Ga167B5H18N120O87", "method": "Quenched from the melt with the learned potential PET-MAD, and partly relaxed in r²SCAN with the channel's inner planes held. The barriers use this stack's line-up, HSE06 edges for the channel, and dielectric-dependent PBE0 edges for the vibrating glass. The channel is two mirrored halves, whose backs are capped with hydrogen and face each other across a gap.", "check_against_measurements": {"summary": "Barriers for holes were compared with 18 photoemission values from three groups, mostly of simple oxides on GaN. A change of insulator within one group's values was 0.63 eV off, against 1.03 eV for predicting no change, but among the metal oxides alone it was hardly better than predicting no change. Barriers for electrons failed the same check (1.6 eV off, no better than no change), and oxynitrides, the interface's own dipole and the other properties are unchecked.", "properties": {"barrier for holes": {"bar": "missed, with an error in a change of 0.63 eV, where 0.5 was allowed and predicting no change gives 1.03", "least_change_taken_as_resolved": "0.65 eV"}}, "failed": {"barrier for electrons": "an error in a change of 1.63 eV, against a bar of 0.50 and 1.60 for predicting no change"}}, "known_limit": "Against 12 measured cases on GaN and SiC, ten of this method's conduction edges were within about 0.8 eV, as often high as low. MgO's was about 3 eV too low, and that of an oxide of Al and Ti 1.5 eV too high. So a change in the barrier for electrons between insulators was no better than predicting none.", "caveats": ["By our own rule, a cell is partly crystallised if its cations' strongest Bragg peak is over half a perfect crystal's. Glassy ones have 0.15 to 0.4 of it, and some lie between.", "The hybrid's gaps of these glasses can miss those of real films by about 2 eV either way. Silica's is 9.9 eV against a measured 8.9 (Afanas'ev and Stesmans, 2000), and MgO's barriers on GaN are 2.3 eV for holes and 0.1 for electrons, against a measured 1.2 and 2.8 (Supardan and colleagues, 2019)."], "against_photoemission": "This very pair wasn't compared. In the check's Ga₂O₃ on GaN, the insulator's conduction edge over the channel's valence edge is 0.38 eV below one group's measured value, and the barrier for holes is within 0.1 eV of one group's measured value. This design may miss by another amount.", "quench_ps": 13.8, "partly_crystallised": false, "strongest_bragg_peak_of_the_cations": 0.186, "barriers_ev": {"electrons": 0.631, "holes": 1.343}, "r2scan_gap_at_one_k_point_ev": 2.298, "largest_force_left_ev_angstrom": 0.46, "structure_from_learned_potential": {"lattice_angstrom": [[9.567, 5.524, 0.0], [-9.567, 5.524, 0.0], [0.0, 0.0, 47.748]], "sites_fractional": [["Ga", 0.0038, 0.5001, 0.5891], ["Ga", 0.1673, 0.8365, 0.5868], ["Ga", 0.9963, 0.9955, 0.5852], ["Ga", 0.1644, 0.3317, 0.5876], ["Ga", 0.3324, 0.6668, 0.5881], ["Ga", 0.3321, 0.1676, 0.5873], ["Ga", 0.4996, 0.5065, 0.5867], ["Ga", 0.6688, 0.8366, 0.5884], ["Ga", 0.4993, 0.0008, 0.5865], ["Ga", 0.6629, 0.3322, 0.5854], ["Ga", 0.835, 0.6658, 0.5876], ["Ga", 0.8311, 0.1708, 0.589], ["N", 0.1659, 0.6683, 0.5744], ["N", 0.3334, 0.0018, 0.5736], ["N", 0.1647, 0.1656, 0.5738], ["N", 0.3282, 0.4992, 0.5741], ["N", 0.5002, 0.8325, 0.5744], ["N", 0.4964, 0.3372, 0.574], ["N", 0.6718, 0.6716, 0.5741], ["N", 0.8328, 0.0051, 0.5744], ["N", 0.6659, 0.1666, 0.5735], ["N", 0.8354, 0.4986, 0.5747], ["N", 0.9992, 0.8303, 0.5732], ["N", 0.9984, 0.3329, 0.5745], ["Ga", 0.1664, 0.6665, 0.5336], ["Ga", 0.3333, 0.0002, 0.533], ["Ga", 0.1667, 0.167, 0.5331], ["Ga", 0.3321, 0.4999, 0.5334], ["Ga", 0.5, 0.8328, 0.5335], ["Ga", 0.499, 0.3339, 0.5331], ["Ga", 0.6679, 0.6679, 0.5334], ["Ga", 0.8328, 0.001, 0.5335], ["Ga", 0.6671, 0.1663, 0.5329], ["Ga", 0.8347, 0.5003, 0.5336], ["Ga", 0.9999, 0.8325, 0.5327], ["Ga", 0.9995, 0.3332, 0.5337], ["N", 0.0, 0.5, 0.5198], ["N", 0.1667, 0.8333, 0.5198], ["N", 0.0, 0.0, 0.5198], ["N", 0.1667, 0.3333, 0.5198], ["N", 0.3333, 0.6667, 0.5198], ["N", 0.3333, 0.1667, 0.5198], ["N", 0.5, 0.5, 0.5198], ["N", 0.6667, 0.8333, 0.5198], ["N", 0.5, 0.0, 0.5198], ["N", 0.6667, 0.3333, 0.5198], ["N", 0.8333, 0.6667, 0.5198], ["N", 0.8333, 0.1667, 0.5198], ["Ga", 0.0, 0.5, 0.4788], ["Ga", 0.1667, 0.8333, 0.4788], ["Ga", 0.0, 0.0, 0.4788], ["Ga", 0.1667, 0.3333, 0.4788], ["Ga", 0.3333, 0.6667, 0.4788], ["Ga", 0.3333, 0.1667, 0.4788], ["Ga", 0.5, 0.5, 0.4788], ["Ga", 0.6667, 0.8333, 0.4788], ["Ga", 0.5, 0.0, 0.4788], ["Ga", 0.6667, 0.3333, 0.4788], ["Ga", 0.8333, 0.6667, 0.4788], ["Ga", 0.8333, 0.1667, 0.4788], ["N", 0.1667, 0.6667, 0.4654], ["N", 0.3333, 1.0, 0.4654], ["N", 0.1667, 0.1667, 0.4654], ["N", 0.3333, 0.5, 0.4654], ["N", 0.5, 0.8333, 0.4654], ["N", 0.5, 0.3333, 0.4654], ["N", 0.6667, 0.6667, 0.4654], ["N", 0.8333, 1.0, 0.4654], ["N", 0.6667, 0.1667, 0.4654], ["N", 0.8333, 0.5, 0.4654], ["N", 0.0, 0.8333, 0.4654], ["N", 1.0, 0.3333, 0.4654], ["Ga", 0.1667, 0.6667, 0.4244], ["Ga", 0.3333, 1.0, 0.4244], ["Ga", 0.1667, 0.1667, 0.4244], ["Ga", 0.3333, 0.5, 0.4244], ["Ga", 0.5, 0.8333, 0.4244], ["Ga", 0.5, 0.3333, 0.4244], ["Ga", 0.6667, 0.6667, 0.4244], ["Ga", 0.8333, 1.0, 0.4244], ["Ga", 0.6667, 0.1667, 0.4244], ["Ga", 0.8333, 0.5, 0.4244], ["Ga", 0.0, 0.8333, 0.4244], ["Ga", 1.0, 0.3333, 0.4244], ["N", 0.0, 0.5, 0.411], ["N", 0.1667, 0.8333, 0.411], ["N", 0.0, 0.0, 0.411], ["N", 0.1667, 0.3333, 0.411], ["N", 0.3333, 0.6667, 0.411], ["N", 0.3333, 0.1667, 0.411], ["N", 0.5, 0.5, 0.411], ["N", 0.6667, 0.8333, 0.411], ["N", 0.5, 0.0, 0.411], ["N", 0.6667, 0.3333, 0.411], ["N", 0.8333, 0.6667, 0.411], ["N", 0.8333, 0.1667, 0.411], ["Ga", 0.0, 0.5, 0.37], ["Ga", 0.1667, 0.8333, 0.37], ["Ga", 0.0, 0.0, 0.37], ["Ga", 0.1667, 0.3333, 0.37], ["Ga", 0.3333, 0.6667, 0.37], ["Ga", 0.3333, 0.1667, 0.37], ["Ga", 0.5, 0.5, 0.37], ["Ga", 0.6667, 0.8333, 0.37], ["Ga", 0.5, 0.0, 0.37], ["Ga", 0.6667, 0.3333, 0.37], ["Ga", 0.8333, 0.6667, 0.37], ["Ga", 0.8333, 0.1667, 0.37], ["N", 0.1667, 0.6667, 0.3566], ["N", 0.3333, 1.0, 0.3566], ["N", 0.1667, 0.1667, 0.3566], ["N", 0.3333, 0.5, 0.3566], ["N", 0.5, 0.8333, 0.3566], ["N", 0.5, 0.3333, 0.3566], ["N", 0.6667, 0.6667, 0.3566], ["N", 0.8333, 1.0, 0.3566], ["N", 0.6667, 0.1667, 0.3566], ["N", 0.8333, 0.5, 0.3566], ["N", 0.0, 0.8333, 0.3566], ["N", 1.0, 0.3333, 0.3566], ["H", 0.3333, 1.0, 0.3353], ["H", 0.1667, 0.1667, 0.3353], ["H", 0.3333, 0.5, 0.3353], ["H", 0.5, 0.8333, 0.3353], ["H", 0.6667, 0.6667, 0.3353], ["H", 0.6667, 0.1667, 0.3353], ["H", 0.8333, 0.5, 0.3353], ["H", 0.0, 0.8333, 0.3353], ["H", 1.0, 0.3333, 0.3353], ["Ga", 0.9978, 0.501, 0.9995], ["Ga", 0.1666, 0.8361, 0.0011], ["Ga", 0.9975, 0.0007, 0.0012], ["Ga", 0.1689, 0.336, 0.9999], ["Ga", 0.3329, 0.6706, 0.0021], ["Ga", 0.3328, 0.1683, 0.9988], ["Ga", 0.5003, 0.4997, 0.0001], ["Ga", 0.661, 0.8267, 0.0004], ["Ga", 0.5025, 0.0042, 0.9999], ["Ga", 0.668, 0.3342, 0.9981], ["Ga", 0.8318, 0.6634, 0.9999], ["Ga", 0.8313, 0.1692, 0.9996], ["N", 0.1644, 0.669, 0.0141], ["N", 0.3338, 0.0034, 0.0129], ["N", 0.1664, 0.1675, 0.0137], ["N", 0.3332, 0.5022, 0.0134], ["N", 0.5003, 0.8361, 0.0145], ["N", 0.4993, 0.3316, 0.0126], ["N", 0.6665, 0.6645, 0.0138], ["N", 0.8288, 0.9992, 0.0122], ["N", 0.6684, 0.1695, 0.0136], ["N", 0.8319, 0.4994, 0.0137], ["N", 0.9975, 0.8336, 0.0132], ["N", 0.0006, 0.3337, 0.0129], ["Ga", 0.1659, 0.6666, 0.0546], ["Ga", 0.3339, 0.0009, 0.054], ["Ga", 0.1674, 0.1671, 0.0543], ["Ga", 0.3334, 0.5, 0.0543], ["Ga", 0.5003, 0.8342, 0.0547], ["Ga", 0.5003, 0.3327, 0.0536], ["Ga", 0.6667, 0.6663, 0.0543], ["Ga", 0.8324, 0.0002, 0.0539], ["Ga", 0.6671, 0.1675, 0.0541], ["Ga", 0.8329, 0.4995, 0.054], ["Ga", 0.9994, 0.8328, 0.0543], ["Ga", 0.0002, 0.3336, 0.0539], ["N", 0.0, 0.5, 0.0678], ["N", 0.1667, 0.8333, 0.0678], ["N", 0.0, 0.0, 0.0678], ["N", 0.1667, 0.3333, 0.0678], ["N", 0.3333, 0.6667, 0.0678], ["N", 0.3333, 0.1667, 0.0678], ["N", 0.5, 0.5, 0.0678], ["N", 0.6667, 0.8333, 0.0678], ["N", 0.5, 0.0, 0.0678], ["N", 0.6667, 0.3333, 0.0678], ["N", 0.8333, 0.6667, 0.0678], ["N", 0.8333, 0.1667, 0.0678], ["Ga", 0.0, 0.5, 0.1088], ["Ga", 0.1667, 0.8333, 0.1088], ["Ga", 0.0, 0.0, 0.1088], ["Ga", 0.1667, 0.3333, 0.1088], ["Ga", 0.3333, 0.6667, 0.1088], ["Ga", 0.3333, 0.1667, 0.1088], ["Ga", 0.5, 0.5, 0.1088], ["Ga", 0.6667, 0.8333, 0.1088], ["Ga", 0.5, 0.0, 0.1088], ["Ga", 0.6667, 0.3333, 0.1088], ["Ga", 0.8333, 0.6667, 0.1088], ["Ga", 0.8333, 0.1667, 0.1088], ["N", 0.1667, 0.6667, 0.1222], ["N", 0.3333, 1.0, 0.1222], ["N", 0.1667, 0.1667, 0.1222], ["N", 0.3333, 0.5, 0.1222], ["N", 0.5, 0.8333, 0.1222], ["N", 0.5, 0.3333, 0.1222], ["N", 0.6667, 0.6667, 0.1222], ["N", 0.8333, 1.0, 0.1222], ["N", 0.6667, 0.1667, 0.1222], ["N", 0.8333, 0.5, 0.1222], ["N", 0.0, 0.8333, 0.1222], ["N", 1.0, 0.3333, 0.1222], ["Ga", 0.1667, 0.6667, 0.1632], ["Ga", 0.3333, 1.0, 0.1632], ["Ga", 0.1667, 0.1667, 0.1632], ["Ga", 0.3333, 0.5, 0.1632], ["Ga", 0.5, 0.8333, 0.1632], ["Ga", 0.5, 0.3333, 0.1632], ["Ga", 0.6667, 0.6667, 0.1632], ["Ga", 0.8333, 1.0, 0.1632], ["Ga", 0.6667, 0.1667, 0.1632], ["Ga", 0.8333, 0.5, 0.1632], ["Ga", 0.0, 0.8333, 0.1632], ["Ga", 1.0, 0.3333, 0.1632], ["N", 0.0, 0.5, 0.1766], ["N", 0.1667, 0.8333, 0.1766], ["N", 0.0, 0.0, 0.1766], ["N", 0.1667, 0.3333, 0.1766], ["N", 0.3333, 0.6667, 0.1766], ["N", 0.3333, 0.1667, 0.1766], ["N", 0.5, 0.5, 0.1766], ["N", 0.6667, 0.8333, 0.1766], ["N", 0.5, 0.0, 0.1766], ["N", 0.6667, 0.3333, 0.1766], ["N", 0.8333, 0.6667, 0.1766], ["N", 0.8333, 0.1667, 0.1766], ["Ga", 0.0, 0.5, 0.2176], ["Ga", 0.1667, 0.8333, 0.2176], ["Ga", 0.0, 0.0, 0.2176], ["Ga", 0.1667, 0.3333, 0.2176], ["Ga", 0.3333, 0.6667, 0.2176], ["Ga", 0.3333, 0.1667, 0.2176], ["Ga", 0.5, 0.5, 0.2176], ["Ga", 0.6667, 0.8333, 0.2176], ["Ga", 0.5, 0.0, 0.2176], ["Ga", 0.6667, 0.3333, 0.2176], ["Ga", 0.8333, 0.6667, 0.2176], ["Ga", 0.8333, 0.1667, 0.2176], ["N", 0.1667, 0.6667, 0.231], ["N", 0.3333, 1.0, 0.231], ["N", 0.1667, 0.1667, 0.231], ["N", 0.3333, 0.5, 0.231], ["N", 0.5, 0.8333, 0.231], ["N", 0.5, 0.3333, 0.231], ["N", 0.6667, 0.6667, 0.231], ["N", 0.8333, 1.0, 0.231], ["N", 0.6667, 0.1667, 0.231], ["N", 0.8333, 0.5, 0.231], ["N", 0.0, 0.8333, 0.231], ["N", 1.0, 0.3333, 0.231], ["H", 0.3333, 1.0, 0.2523], ["H", 0.1667, 0.1667, 0.2523], ["H", 0.3333, 0.5, 0.2523], ["H", 0.5, 0.8333, 0.2523], ["H", 0.6667, 0.6667, 0.2523], ["H", 0.6667, 0.1667, 0.2523], ["H", 0.8333, 0.5, 0.2523], ["H", 0.0, 0.8333, 0.2523], ["H", 1.0, 0.3333, 0.2523], ["O", 0.5692, 0.1855, 0.8579], ["Ga", 0.4852, 0.9986, 0.8497], ["O", 0.985, 0.9686, 0.6235], ["O", 0.524, 0.0115, 0.9619], ["O", 0.0927, 0.9929, 0.9096], ["O", 0.0158, 0.9231, 0.7214], ["O", 0.4142, 0.3747, 0.8488], ["Ga", 0.6957, 0.4747, 0.7296], ["O", 0.2109, 0.4182, 0.8014], ["O", 0.3407, 0.5999, 0.7109], ["Ga", 0.3532, 0.4124, 0.8804], ["Ga", 0.1937, 0.9294, 0.7408], ["B", 0.821, 0.6718, 0.9347], ["O", 0.0018, 0.5389, 0.7803], ["O", 0.7871, 0.3913, 0.6668], ["O", 0.5006, 0.0187, 0.6251], ["B", 0.1356, 0.1315, 0.8986], ["Ga", 0.8093, 0.9812, 0.6553], ["O", 0.1781, 0.3983, 0.8662], ["O", 0.5914, 0.5194, 0.6608], ["Ga", 0.4435, 0.9042, 0.781], ["Ga", 0.6601, 0.1938, 0.6465], ["Ga", 0.4399, 0.7616, 0.8803], ["Ga", 0.379, 0.2924, 0.7282], ["O", 0.5162, 0.6822, 0.6654], ["O", 0.2783, 0.2333, 0.9032], ["O", 0.4159, 0.6122, 0.8602], ["Ga", 0.6618, 0.9223, 0.74], ["O", 0.0516, 0.1981, 0.9101], ["Ga", 0.0031, 0.1711, 0.9469], ["O", 0.6386, 0.3245, 0.6233], ["O", 0.1801, 0.7755, 0.7234], ["O", 0.8983, 0.8153, 0.8593], ["O", 0.0341, 0.6848, 0.6686], ["O", 0.9815, 0.1421, 0.6645], ["O", 0.5943, 0.9284, 0.8641], ["Ga", 0.1284, 0.1323, 0.6408], ["Ga", 0.8921, 0.8514, 0.8981], ["Ga", 0.8441, 0.7964, 0.7074], ["O", 0.8406, 0.6387, 0.8104], ["B", 0.7329, 0.544, 0.7929], ["Ga", 0.1725, 0.4236, 0.7099], ["Ga", 0.2693, 0.5125, 0.8359], ["O", 0.3354, 0.8469, 0.8703], ["O", 0.616, 0.4312, 0.8016], ["O", 0.8121, 0.6167, 0.7049], ["Ga", 0.19, 0.7521, 0.8457], ["B", 0.9136, 0.1474, 0.7542], ["O", 0.6159, 0.7873, 0.9629], ["Ga", 0.9273, 0.5228, 0.6904], ["Ga", 0.7391, 0.2949, 0.8781], ["O", 0.5, 0.5796, 0.6209], ["Ga", 0.7288, 0.0362, 0.8896], ["O", 0.9376, 0.7152, 0.9164], ["O", 0.0128, 0.5195, 0.9619], ["O", 0.1552, 0.8902, 0.8329], ["O", 0.8383, 0.0581, 0.7325], ["O", 0.432, 0.1809, 0.8116], ["Ga", 0.8538, 0.6282, 0.8494], ["Ga", 0.1824, 0.5573, 0.7831], ["B", 0.5379, 0.5917, 0.6479], ["O", 0.6792, 0.1519, 0.9087], ["O", 0.8574, 0.4108, 0.907], ["O", 0.2191, 0.2845, 0.706], ["O", 0.6118, 0.9253, 0.7754], ["O", 0.0502, 0.5033, 0.6271], ["Ga", 0.4987, 0.8512, 0.949], ["O", 0.6797, 0.3333, 0.9605], ["Ga", 0.1647, 0.6732, 0.9487], ["O", 0.1421, 0.0914, 0.8102], ["O", 0.853, 0.8468, 0.6699], ["O", 0.0401, 0.1609, 0.7602], ["Ga", 0.1714, 0.6871, 0.6448], ["O", 0.0057, 0.0134, 0.9617], ["Ga", 0.5504, 0.6376, 0.9354], ["O", 0.0835, 0.1109, 0.8684], ["O", 0.3307, 0.702, 0.9638], ["Ga", 0.7227, 0.4866, 0.6457], ["Ga", 0.2655, 0.0047, 0.8026], ["Ga", 0.4872, 0.2717, 0.7786], ["O", 0.2848, 0.0998, 0.7203], ["O", 0.3023, 0.1463, 0.6256], ["O", 0.8487, 0.4314, 0.7245], ["O", 0.4832, 0.4835, 0.9619], ["O", 0.3937, 0.9232, 0.8168], ["O", 0.1647, 0.8437, 0.9612], ["Ga", 0.3341, 0.0182, 0.6477], ["Ga", 0.3148, 0.7343, 0.7289], ["O", 0.1559, 0.0151, 0.6671], ["Ga", 0.0075, 0.327, 0.6478], ["O", 0.1439, 0.3005, 0.6264], ["O", 0.3331, 0.7068, 0.626], ["O", 0.122, 0.4588, 0.7447], ["O", 0.5009, 0.1387, 0.6719], ["Ga", 0.9336, 0.3947, 0.7526], ["O", 0.4077, 0.4879, 0.9149], ["O", 0.8173, 0.9588, 0.9059], ["O", 0.8468, 0.6555, 0.6266], ["O", 0.8219, 0.6564, 0.9619], ["O", 0.5202, 0.4735, 0.7181], ["O", 0.3364, 0.2916, 0.7668], ["O", 0.7213, 0.4455, 0.8579], ["O", 0.8643, 0.2255, 0.7676], ["O", 0.3517, 0.8601, 0.6672], ["O", 0.7183, 0.6758, 0.9187], ["Ga", 0.538, 0.3231, 0.8394], ["O", 0.1653, 0.8435, 0.6265], ["O", 0.3078, 0.1617, 0.959], ["O", 0.8275, 0.2072, 0.6284], ["O", 0.3556, 0.007, 0.768], ["O", 0.8558, 0.1892, 0.9594], ["O", 0.6515, 0.0023, 0.6692], ["O", 0.7755, 0.5799, 0.7652], ["O", 0.0135, 0.6328, 0.8625], ["Ga", 0.019, 0.2428, 0.874], ["Ga", 0.9874, 0.8188, 0.6485], ["Ga", 0.3333, 0.3344, 0.9409], ["O", 0.1722, 0.3192, 0.9607], ["Ga", 0.4993, 0.9924, 0.6907], ["Ga", 0.9696, 0.6849, 0.7779], ["Ga", 0.5188, 0.6259, 0.7027], ["O", 0.3259, 0.7183, 0.7677], ["O", 0.8447, 0.2015, 0.8657], ["Ga", 0.1549, 0.9924, 0.9461], ["Ga", 0.0573, 0.9792, 0.8418], ["O", 0.6717, 0.7757, 0.7206], ["O", 0.6736, 0.8829, 0.626], ["Ga", 0.769, 0.2756, 0.9386], ["Ga", 0.1729, 0.2417, 0.7867], ["O", 0.4938, 0.9021, 0.7226], ["O", 0.1733, 0.6588, 0.9115], ["O", 0.0565, 0.4336, 0.6824], ["O", 0.5608, 0.2991, 0.7436], ["Ga", 0.997, 0.592, 0.901], ["O", 0.5051, 0.7728, 0.9156], ["Ga", 0.1266, 0.0844, 0.7016], ["O", 0.2058, 0.628, 0.8223], ["O", 0.0933, 0.8635, 0.7752], ["Ga", 0.5003, 0.8427, 0.6444]]}, "structure_after_r2scan": {"lattice_angstrom": [[9.567, 5.524, 0.0], [-9.567, 5.524, 0.0], [0.0, 0.0, 47.748]], "sites_fractional": [["Ga", 0.0053, 0.501, 0.5892], ["Ga", 0.1673, 0.8369, 0.5868], ["Ga", 0.9969, 0.9963, 0.5854], ["Ga", 0.165, 0.3321, 0.5878], ["Ga", 0.3335, 0.6688, 0.588], ["Ga", 0.3325, 0.1681, 0.5878], ["Ga", 0.4998, 0.5068, 0.5864], ["Ga", 0.6698, 0.8381, 0.5882], ["Ga", 0.5002, 0.0028, 0.587], ["Ga", 0.6633, 0.3352, 0.5855], ["Ga", 0.8357, 0.6669, 0.5875], ["Ga", 0.8306, 0.1725, 0.5892], ["N", 0.1668, 0.6693, 0.5743], ["N", 0.3338, 0.0026, 0.5738], ["N", 0.1655, 0.1662, 0.574], ["N", 0.3287, 0.5005, 0.5742], ["N", 0.5015, 0.8351, 0.5744], ["N", 0.4961, 0.3373, 0.5739], ["N", 0.6719, 0.6723, 0.5741], ["N", 0.8339, 0.0069, 0.5746], ["N", 0.6662, 0.1691, 0.5738], ["N", 0.8367, 0.5, 0.5748], ["N", 0.9996, 0.8313, 0.5732], ["N", 0.999, 0.3334, 0.5747], ["Ga", 0.1665, 0.6667, 0.5336], ["Ga", 0.3334, 0.0004, 0.5332], ["Ga", 0.1669, 0.1671, 0.5333], ["Ga", 0.332, 0.5, 0.5334], ["Ga", 0.5002, 0.8333, 0.5336], ["Ga", 0.4988, 0.3337, 0.5331], ["Ga", 0.668, 0.6681, 0.5333], ["Ga", 0.833, 0.0014, 0.5336], ["Ga", 0.6671, 0.1666, 0.5331], ["Ga", 0.8349, 0.5005, 0.5336], ["Ga", 0.9999, 0.8326, 0.5328], ["Ga", 0.9996, 0.3332, 0.5338], ["N", 0.0, 0.5, 0.5198], ["N", 0.1667, 0.8333, 0.5198], ["N", 0.0, 0.0, 0.5198], ["N", 0.1667, 0.3333, 0.5198], ["N", 0.3333, 0.6667, 0.5198], ["N", 0.3333, 0.1667, 0.5198], ["N", 0.5, 0.5, 0.5198], ["N", 0.6667, 0.8333, 0.5198], ["N", 0.5, 0.0, 0.5198], ["N", 0.6667, 0.3333, 0.5198], ["N", 0.8333, 0.6667, 0.5198], ["N", 0.8333, 0.1667, 0.5198], ["Ga", 0.0, 0.5, 0.4788], ["Ga", 0.1667, 0.8333, 0.4788], ["Ga", 0.0, 0.0, 0.4788], ["Ga", 0.1667, 0.3333, 0.4788], ["Ga", 0.3333, 0.6667, 0.4788], ["Ga", 0.3333, 0.1667, 0.4788], ["Ga", 0.5, 0.5, 0.4788], ["Ga", 0.6667, 0.8333, 0.4788], ["Ga", 0.5, 0.0, 0.4788], ["Ga", 0.6667, 0.3333, 0.4788], ["Ga", 0.8333, 0.6667, 0.4788], ["Ga", 0.8333, 0.1667, 0.4788], ["N", 0.1667, 0.6667, 0.4654], ["N", 0.3333, 1.0, 0.4654], ["N", 0.1667, 0.1667, 0.4654], ["N", 0.3333, 0.5, 0.4654], ["N", 0.5, 0.8333, 0.4654], ["N", 0.5, 0.3333, 0.4654], ["N", 0.6667, 0.6667, 0.4654], ["N", 0.8333, 1.0, 0.4654], ["N", 0.6667, 0.1667, 0.4654], ["N", 0.8333, 0.5, 0.4654], ["N", 0.0, 0.8333, 0.4654], ["N", 1.0, 0.3333, 0.4654], ["Ga", 0.1667, 0.6667, 0.4244], ["Ga", 0.3333, 1.0, 0.4244], ["Ga", 0.1667, 0.1667, 0.4244], ["Ga", 0.3333, 0.5, 0.4244], ["Ga", 0.5, 0.8333, 0.4244], ["Ga", 0.5, 0.3333, 0.4244], ["Ga", 0.6667, 0.6667, 0.4244], ["Ga", 0.8333, 1.0, 0.4244], ["Ga", 0.6667, 0.1667, 0.4244], ["Ga", 0.8333, 0.5, 0.4244], ["Ga", 0.0, 0.8333, 0.4244], ["Ga", 1.0, 0.3333, 0.4244], ["N", 0.0, 0.5, 0.411], ["N", 0.1667, 0.8333, 0.411], ["N", 0.0, 0.0, 0.411], ["N", 0.1667, 0.3333, 0.411], ["N", 0.3333, 0.6667, 0.411], ["N", 0.3333, 0.1667, 0.411], ["N", 0.5, 0.5, 0.411], ["N", 0.6667, 0.8333, 0.411], ["N", 0.5, 0.0, 0.411], ["N", 0.6667, 0.3333, 0.411], ["N", 0.8333, 0.6667, 0.411], ["N", 0.8333, 0.1667, 0.411], ["Ga", 0.0, 0.5, 0.37], ["Ga", 0.1667, 0.8333, 0.37], ["Ga", 0.0, 0.0, 0.37], ["Ga", 0.1667, 0.3333, 0.37], ["Ga", 0.3333, 0.6667, 0.37], ["Ga", 0.3333, 0.1667, 0.37], ["Ga", 0.5, 0.5, 0.37], ["Ga", 0.6667, 0.8333, 0.37], ["Ga", 0.5, 0.0, 0.37], ["Ga", 0.6667, 0.3333, 0.37], ["Ga", 0.8333, 0.6667, 0.37], ["Ga", 0.8333, 0.1667, 0.37], ["N", 0.1667, 0.6667, 0.3566], ["N", 0.3333, 1.0, 0.3566], ["N", 0.1667, 0.1667, 0.3566], ["N", 0.3333, 0.5, 0.3566], ["N", 0.5, 0.8333, 0.3566], ["N", 0.5, 0.3333, 0.3566], ["N", 0.6667, 0.6667, 0.3566], ["N", 0.8333, 1.0, 0.3566], ["N", 0.6667, 0.1667, 0.3566], ["N", 0.8333, 0.5, 0.3566], ["N", 0.0, 0.8333, 0.3566], ["N", 1.0, 0.3333, 0.3566], ["H", 0.3333, 1.0, 0.3353], ["H", 0.1667, 0.1667, 0.3353], ["H", 0.3333, 0.5, 0.3353], ["H", 0.5, 0.8333, 0.3353], ["H", 0.6667, 0.6667, 0.3353], ["H", 0.6667, 0.1667, 0.3353], ["H", 0.8333, 0.5, 0.3353], ["H", 0.0, 0.8333, 0.3353], ["H", 1.0, 0.3333, 0.3353], ["Ga", 0.9997, 0.4985, 0.9995], ["Ga", 0.1671, 0.833, 0.0006], ["Ga", 0.9991, 0.9989, 0.0019], ["Ga", 0.1692, 0.3338, 0.9995], ["Ga", 0.3325, 0.6685, 0.0024], ["Ga", 0.3334, 0.1661, 0.9987], ["Ga", 0.5005, 0.4974, 0.0001], ["Ga", 0.664, 0.8234, 0.0004], ["Ga", 0.5045, 0.0002, 0.0004], ["Ga", 0.6682, 0.3314, 0.998], ["Ga", 0.8339, 0.6608, 0.9996], ["Ga", 0.8339, 0.1651, 0.0014], ["N", 0.1651, 0.6676, 0.0145], ["N", 0.3362, 0.0008, 0.0123], ["N", 0.1684, 0.1665, 0.0138], ["N", 0.3335, 0.5005, 0.0132], ["N", 0.5028, 0.8339, 0.0143], ["N", 0.5, 0.3294, 0.0126], ["N", 0.6683, 0.661, 0.0137], ["N", 0.8297, 0.9947, 0.0133], ["N", 0.6685, 0.1659, 0.0137], ["N", 0.8324, 0.4957, 0.0134], ["N", 0.9991, 0.8312, 0.0132], ["N", 0.0021, 0.3316, 0.0133], ["Ga", 0.1658, 0.6666, 0.0548], ["Ga", 0.3339, 0.0006, 0.0539], ["Ga", 0.1677, 0.1673, 0.0544], ["Ga", 0.3332, 0.4996, 0.0543], ["Ga", 0.5008, 0.834, 0.0547], ["Ga", 0.5004, 0.3325, 0.0537], ["Ga", 0.6671, 0.6657, 0.0544], ["Ga", 0.8324, 0.9992, 0.0544], ["Ga", 0.6669, 0.1673, 0.0543], ["Ga", 0.8329, 0.499, 0.0539], ["Ga", 0.9994, 0.8323, 0.0543], ["Ga", 0.0009, 0.3338, 0.0541], ["N", 0.0, 0.5, 0.0678], ["N", 0.1667, 0.8333, 0.0678], ["N", 0.0, 0.0, 0.0678], ["N", 0.1667, 0.3333, 0.0678], ["N", 0.3333, 0.6667, 0.0678], ["N", 0.3333, 0.1667, 0.0678], ["N", 0.5, 0.5, 0.0678], ["N", 0.6667, 0.8333, 0.0678], ["N", 0.5, 0.0, 0.0678], ["N", 0.6667, 0.3333, 0.0678], ["N", 0.8333, 0.6667, 0.0678], ["N", 0.8333, 0.1667, 0.0678], ["Ga", 0.0, 0.5, 0.1088], ["Ga", 0.1667, 0.8333, 0.1088], ["Ga", 0.0, 0.0, 0.1088], ["Ga", 0.1667, 0.3333, 0.1088], ["Ga", 0.3333, 0.6667, 0.1088], ["Ga", 0.3333, 0.1667, 0.1088], ["Ga", 0.5, 0.5, 0.1088], ["Ga", 0.6667, 0.8333, 0.1088], ["Ga", 0.5, 0.0, 0.1088], ["Ga", 0.6667, 0.3333, 0.1088], ["Ga", 0.8333, 0.6667, 0.1088], ["Ga", 0.8333, 0.1667, 0.1088], ["N", 0.1667, 0.6667, 0.1222], ["N", 0.3333, 1.0, 0.1222], ["N", 0.1667, 0.1667, 0.1222], ["N", 0.3333, 0.5, 0.1222], ["N", 0.5, 0.8333, 0.1222], ["N", 0.5, 0.3333, 0.1222], ["N", 0.6667, 0.6667, 0.1222], ["N", 0.8333, 1.0, 0.1222], ["N", 0.6667, 0.1667, 0.1222], ["N", 0.8333, 0.5, 0.1222], ["N", 0.0, 0.8333, 0.1222], ["N", 1.0, 0.3333, 0.1222], ["Ga", 0.1667, 0.6667, 0.1632], ["Ga", 0.3333, 1.0, 0.1632], ["Ga", 0.1667, 0.1667, 0.1632], ["Ga", 0.3333, 0.5, 0.1632], ["Ga", 0.5, 0.8333, 0.1632], ["Ga", 0.5, 0.3333, 0.1632], ["Ga", 0.6667, 0.6667, 0.1632], ["Ga", 0.8333, 1.0, 0.1632], ["Ga", 0.6667, 0.1667, 0.1632], ["Ga", 0.8333, 0.5, 0.1632], ["Ga", 0.0, 0.8333, 0.1632], ["Ga", 1.0, 0.3333, 0.1632], ["N", 0.0, 0.5, 0.1766], ["N", 0.1667, 0.8333, 0.1766], ["N", 0.0, 0.0, 0.1766], ["N", 0.1667, 0.3333, 0.1766], ["N", 0.3333, 0.6667, 0.1766], ["N", 0.3333, 0.1667, 0.1766], ["N", 0.5, 0.5, 0.1766], ["N", 0.6667, 0.8333, 0.1766], ["N", 0.5, 0.0, 0.1766], ["N", 0.6667, 0.3333, 0.1766], ["N", 0.8333, 0.6667, 0.1766], ["N", 0.8333, 0.1667, 0.1766], ["Ga", 0.0, 0.5, 0.2176], ["Ga", 0.1667, 0.8333, 0.2176], ["Ga", 0.0, 0.0, 0.2176], ["Ga", 0.1667, 0.3333, 0.2176], ["Ga", 0.3333, 0.6667, 0.2176], ["Ga", 0.3333, 0.1667, 0.2176], ["Ga", 0.5, 0.5, 0.2176], ["Ga", 0.6667, 0.8333, 0.2176], ["Ga", 0.5, 0.0, 0.2176], ["Ga", 0.6667, 0.3333, 0.2176], ["Ga", 0.8333, 0.6667, 0.2176], ["Ga", 0.8333, 0.1667, 0.2176], ["N", 0.1667, 0.6667, 0.231], ["N", 0.3333, 1.0, 0.231], ["N", 0.1667, 0.1667, 0.231], ["N", 0.3333, 0.5, 0.231], ["N", 0.5, 0.8333, 0.231], ["N", 0.5, 0.3333, 0.231], ["N", 0.6667, 0.6667, 0.231], ["N", 0.8333, 1.0, 0.231], ["N", 0.6667, 0.1667, 0.231], ["N", 0.8333, 0.5, 0.231], ["N", 0.0, 0.8333, 0.231], ["N", 1.0, 0.3333, 0.231], ["H", 0.3333, 1.0, 0.2523], ["H", 0.1667, 0.1667, 0.2523], ["H", 0.3333, 0.5, 0.2523], ["H", 0.5, 0.8333, 0.2523], ["H", 0.6667, 0.6667, 0.2523], ["H", 0.6667, 0.1667, 0.2523], ["H", 0.8333, 0.5, 0.2523], ["H", 0.0, 0.8333, 0.2523], ["H", 1.0, 0.3333, 0.2523], ["O", 0.5637, 0.1644, 0.8581], ["Ga", 0.4828, 0.9784, 0.8498], ["O", 0.9881, 0.9678, 0.6237], ["O", 0.5403, 0.0043, 0.961], ["O", 0.0705, 0.9727, 0.9108], ["O", 0.0148, 0.9087, 0.7215], ["O", 0.4065, 0.3473, 0.8496], ["Ga", 0.6925, 0.4602, 0.73], ["O", 0.2045, 0.398, 0.8011], ["O", 0.3385, 0.5815, 0.7109], ["Ga", 0.3401, 0.3861, 0.8803], ["Ga", 0.1844, 0.905, 0.7405], ["B", 0.8303, 0.6497, 0.9342], ["O", 0.9961, 0.5181, 0.7794], ["O", 0.7866, 0.3951, 0.6668], ["O", 0.5046, 0.026, 0.6256], ["B", 0.1092, 0.1106, 0.8975], ["Ga", 0.8067, 0.9735, 0.6561], ["O", 0.1688, 0.3742, 0.8661], ["O", 0.5973, 0.5305, 0.663], ["Ga", 0.4339, 0.8794, 0.7814], ["Ga", 0.6617, 0.2083, 0.6462], ["Ga", 0.4289, 0.7397, 0.8807], ["Ga", 0.3777, 0.2749, 0.7288], ["O", 0.5049, 0.6756, 0.6652], ["O", 0.2506, 0.2154, 0.9046], ["O", 0.4032, 0.5899, 0.8604], ["Ga", 0.6515, 0.901, 0.7397], ["O", 0.0202, 0.1763, 0.9097], ["Ga", 0.9956, 0.1639, 0.9474], ["O", 0.6366, 0.3352, 0.6235], ["O", 0.1679, 0.7475, 0.7239], ["O", 0.8923, 0.7925, 0.8598], ["O", 0.0343, 0.6818, 0.6686], ["O", 0.9755, 0.1386, 0.6636], ["O", 0.5864, 0.9037, 0.8643], ["Ga", 0.1279, 0.1312, 0.6413], ["Ga", 0.8801, 0.8318, 0.8975], ["Ga", 0.8406, 0.7869, 0.7078], ["O", 0.8389, 0.6164, 0.8112], ["B", 0.7292, 0.5243, 0.794], ["Ga", 0.1693, 0.4077, 0.7094], ["Ga", 0.2571, 0.4904, 0.8359], ["O", 0.33, 0.8312, 0.8705], ["O", 0.6113, 0.4136, 0.8032], ["O", 0.8134, 0.6085, 0.7064], ["Ga", 0.2022, 0.7486, 0.8417], ["B", 0.9037, 0.1257, 0.7534], ["O", 0.6191, 0.7756, 0.963], ["Ga", 0.9284, 0.5213, 0.6911], ["Ga", 0.741, 0.2754, 0.8764], ["O", 0.4978, 0.5685, 0.6214], ["Ga", 0.7343, 0.0188, 0.8865], ["O", 0.9388, 0.674, 0.9154], ["O", 0.0256, 0.5148, 0.9624], ["O", 0.1526, 0.8794, 0.8318], ["O", 0.8292, 0.0329, 0.7321], ["O", 0.4279, 0.1581, 0.8113], ["Ga", 0.8557, 0.6101, 0.8501], ["Ga", 0.1771, 0.5355, 0.782], ["B", 0.5351, 0.5908, 0.6482], ["O", 0.6829, 0.1383, 0.9076], ["O", 0.9201, 0.3901, 0.8949], ["O", 0.2166, 0.268, 0.7065], ["O", 0.6033, 0.9027, 0.7754], ["O", 0.053, 0.5038, 0.6272], ["Ga", 0.5016, 0.8331, 0.9483], ["O", 0.6678, 0.3083, 0.9604], ["Ga", 0.1646, 0.6723, 0.9479], ["O", 0.1363, 0.0767, 0.8099], ["O", 0.8545, 0.8423, 0.6705], ["O", 0.0307, 0.1417, 0.76], ["Ga", 0.1723, 0.687, 0.6446], ["O", 0.0051, 0.0109, 0.9628], ["Ga", 0.5559, 0.6219, 0.9342], ["O", 0.0679, 0.0866, 0.8689], ["O", 0.3324, 0.7128, 0.965], ["Ga", 0.7255, 0.4955, 0.6463], ["Ga", 0.2529, 0.9923, 0.8012], ["Ga", 0.484, 0.2607, 0.7796], ["O", 0.2841, 0.081, 0.721], ["O", 0.304, 0.1459, 0.6262], ["O", 0.8432, 0.4159, 0.724], ["O", 0.4777, 0.4759, 0.9622], ["O", 0.3867, 0.8924, 0.8179], ["O", 0.1641, 0.841, 0.9608], ["Ga", 0.3397, 0.0185, 0.6476], ["Ga", 0.3118, 0.7177, 0.7281], ["O", 0.1552, 0.0112, 0.6672], ["Ga", 0.0054, 0.3242, 0.6477], ["O", 0.1429, 0.2988, 0.6265], ["O", 0.336, 0.7109, 0.6258], ["O", 0.1153, 0.4347, 0.7445], ["O", 0.5096, 0.1392, 0.6729], ["Ga", 0.9278, 0.3758, 0.7516], ["O", 0.4216, 0.4663, 0.9134], ["O", 0.7905, 0.9236, 0.9068], ["O", 0.8485, 0.6591, 0.6266], ["O", 0.8341, 0.6449, 0.9618], ["O", 0.5172, 0.4554, 0.718], ["O", 0.3299, 0.2725, 0.7671], ["O", 0.7223, 0.4263, 0.8593], ["O", 0.8516, 0.2039, 0.7657], ["O", 0.3506, 0.8622, 0.6674], ["O", 0.7287, 0.6619, 0.919], ["Ga", 0.5318, 0.2996, 0.8401], ["O", 0.1653, 0.8417, 0.6265], ["O", 0.3065, 0.1543, 0.9589], ["O", 0.8239, 0.2129, 0.6286], ["O", 0.3422, 0.977, 0.7685], ["O", 0.8416, 0.1637, 0.9617], ["O", 0.6457, 0.9777, 0.6712], ["O", 0.7681, 0.5589, 0.7662], ["O", 0.026, 0.6295, 0.8598], ["Ga", 0.9992, 0.2824, 0.8818], ["Ga", 0.9918, 0.82, 0.6486], ["Ga", 0.328, 0.323, 0.9405], ["O", 0.1676, 0.312, 0.9602], ["Ga", 0.502, 0.9873, 0.6909], ["Ga", 0.9638, 0.6643, 0.778], ["Ga", 0.5164, 0.6068, 0.7015], ["O", 0.3216, 0.6962, 0.7669], ["O", 0.834, 0.174, 0.8628], ["Ga", 0.1483, 0.9873, 0.946], ["Ga", 0.0552, 0.9664, 0.8426], ["O", 0.6643, 0.7562, 0.7203], ["O", 0.6741, 0.879, 0.626], ["Ga", 0.6883, 0.1731, 0.9451], ["Ga", 0.1637, 0.2236, 0.7864], ["O", 0.4864, 0.8887, 0.7225], ["O", 0.192, 0.65, 0.9116], ["O", 0.0541, 0.4248, 0.6827], ["O", 0.5575, 0.2842, 0.7448], ["Ga", 0.0216, 0.5825, 0.8972], ["O", 0.495, 0.7437, 0.916], ["Ga", 0.1289, 0.0704, 0.7025], ["O", 0.1995, 0.607, 0.8209], ["O", 0.0795, 0.8443, 0.7745], ["Ga", 0.5024, 0.8382, 0.6452]]}, "definitions": "The barrier for holes is the channel's valence edge less the insulator's, and that for electrons is the insulator's conduction edge less the channel's. By our own rule, the glass's valence edge passes over one filled level for every 20 anions, which in oxides usually puts it 0.2 to 0.7 eV under the highest, and with nitrogen can put it further. Its conduction edge passes over up to as many empty levels that are spread over fewer than ten atoms.", "run_times": ["r²SCAN and HSE06 on the channel's crystal (4 atoms): 11 s on 16 vCPUs (Intel Xeon).", "melt, quench and vibrations of the glass with PET-MAD, 6 runs (125 atoms): 2,130 to 3,550 s each on 4 vCPUs (AMD EPYC).", "r²SCAN relaxation of the glass in the DFT code, 6 runs (125 atoms): 171 to 814 s each on 16 vCPUs (AMD EPYC, Intel Xeon).", "levels of the glass in the DFT code, once with HSE06 and twice with dielectric-dependent PBE0, 6 runs (125 atoms): 427 to 790 s each on 16 vCPUs (AMD EPYC, Intel Xeon).", "melt and quench of the insulator on the channel with PET-MAD, 10 runs (307 atoms): 1,586 to 2,294 s each on 16 vCPUs (AMD EPYC).", "r²SCAN relaxation of the stack in the DFT code, 10 runs (397 atoms): 339 to 1,345 s each on 16 vCPUs (Intel Xeon)."]}